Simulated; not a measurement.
{"formula": "CeGdSe4S2", "space_group": "Amm2", "property": "Mössbauer parameters", "of": {"nucleus": "155Gd"}, "method": {"name": "r²SCAN+rVV10", "program": "dft", "known_error": "In our tests its isomer shifts missed 17 measured ones by 0.02 mm/s on average, of a range of 0.7."}, "notes": ["The parameters are for atoms at rest. Velocities are for the γ ray of 86.5 keV. The coupling is eQVzz, for the ground level's tabulated quadrupole moment Q of +1270 mb (Stone, IAEA, INDC(NDS)-0833, 2021).", "The isomer shift is against a source in SmPd₃, from the density at the nucleus by a straight line that is fitted to the measured shifts of 17 sites. Thirteen of those sites are in closely related silicides, and none is in an oxide. In our tests on three metals, Vzz was 0.4 to 1.6 times the measured one.", "Spin–orbit coupling is left out, which can move the gradients at and beside Ce and Gd. In our tests it moved some heavy elements' by next to nothing, and Bi's in Bi₂Se₃ by over half.", "The gradients are those of the magnetic state, whose order, uneven filling of the orbitals or slight distortion can give a site a gradient or an asymmetry that the structure's symmetry forbids.", "The remaining notes are on the crystal's structure and ground state.", "r²SCAN leaves the 4f electron of trivalent Ce at the Fermi level, which can make an insulator a metal. A partly filled 4f shell has several states in r²SCAN, and a calculation can end in one that is up to 0.1 eV per atom above the lowest.", "r²SCAN+rVV10 can give a metal moments that are too large, or that the real one lacks, and can choose the wrong order."], "caution": "The crystal's structure or ground state is in some doubt; see the notes after the results.", "values": {"sites": {"Gd": {"isomer_shift_mm_per_s": 0.62, "quadrupole_coupling_mm_per_s": 0.7, "Vzz_1e21_V_per_m2": 1.59, "asymmetry": 0.11, "Vzz_axis": "along c (towards a neighbouring S)"}}}, "structure": {"cell": {"a": 3.902, "b": 3.911, "c": 23.746}, "sites": [["Ce", "2a", 0, 0, 0], ["Gd", "2b", 0.5, 0, 0.3481], ["Se", "2a", 0, 0, 0.248], ["Se", "2a", 0, 0, 0.6004], ["Se", "2b", 0.5, 0, 0.1005], ["Se", "2b", 0.5, 0, 0.7482], ["S", "2a", 0, 0, 0.8786], ["S", "2b", 0.5, 0, 0.4693]], "relaxed_in": "r²SCAN+rVV10", "starting_structure": "a calculated one from the Open Quantum Materials Database"}, "ground_state": {"method": "r²SCAN+rVV10", "program": "dft", "energy_above_hull_meV_per_atom": 1, "magnetic_order": "ferromagnetic", "kind_of_order_is_decided_in_this_method": false}, "notes_on_the_results": {"notes": ["No hyperfine field is given, since in our tests at Eu and Gd its contact part was 3 to 8 times the whole measured field.", "The remaining notes are on the crystal's structure and ground state.", "The magnetic order is undecided, since the lowest states are too close to rank with confidence."]}, "run_times": {"this_property": ["r²SCAN+rVV10 single point with electric field gradients, 2 runs (8 atoms, spin-polarised): 2.0 min (1,056 k-points) and 2.9 min (2,448 k-points) on 16 vCPUs (AMD EPYC)."]}}